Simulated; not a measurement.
{"formula": "Ag2HgSnS4", "space_group": "Pmn2_1", "property": "large polarons", "method": {"name": "r²SCAN+rVV10, by Fröhlich's model and Feynman's solution of it, from the band masses, the Born charges and the vibrations at Γ, with the response to a field in r²SCAN", "program": "dft", "known_error": "In our tests on six simple semiconductors and halides, the electrons' coupling lay within 20% of the value that follows from measurements in five (listed by Devreese, arXiv:cond-mat/0004497) and was half of it in CuCl (whose measured phonon we took from memory), and holes, edges of d or f bands and compounds of Pb, Bi or Po weren't tested."}, "notes": ["Spin–orbit coupling is left out. Where an edge is made of the levels of Hg or Sn, other than s levels, it can change that carrier's mass severalfold, and the other values change with the mass.", "Masses are in electron masses, at the polar phonons' energy from each band edge, and α is the Fröhlich coupling. The model leaves out short-range forces, which can trap a carrier whatever its α.", "The remaining notes are on the crystal's structure and ground state.", "r²SCAN+rVV10 puts Cu's and Ag's filled d levels too high, so such a compound's gap is typically 0.6 to 1.1 eV too narrow, and can close."], "caution": "Some of these results are doubtful; see the notes after them.", "values": {"electron_frohlich_coupling": null, "electron_polaron_binding_meV": null, "electron_polaron_mass_m_e": null, "hole_frohlich_coupling": null, "hole_polaron_binding_meV": null, "hole_polaron_mass_m_e": null, "mean_longitudinal_polar_phonon_meV": null}, "structure": {"cell": {"a": 8.003, "b": 7.174, "c": 6.772}, "sites": [["Ag", "4b", 0.2545, 0.1692, 0], ["Hg", "2a", 0, 0.647, 0.0154], ["Sn", "2a", 0, 0.3323, 0.5142], ["S", "2a", 0, 0.3208, 0.158], ["S", "2a", 0, 0.6474, 0.6361], ["S", "4b", 0.243, 0.1636, 0.6296]], "relaxed_in": "r²SCAN+rVV10", "starting_structure": "a calculated one from the Materials Project"}, "ground_state": {"method": "r²SCAN+rVV10", "program": "dft", "energy_above_hull_meV_per_atom": 17, "magnetic_order": "none"}, "notes_on_the_results": {"notes": ["A polar vibration is so soft that the coupling depends on small errors in the forces. The lowest polar one lies at 18 cm⁻¹, and its kinetic energy is 45% Ag and 44% Hg. Adding (2.5 meV)² to the square of each vibration's energy changes the coupling by more than our limit of 8%.", "ε∞ is 8.00 and ε₀ is 13.9, and 1/ε∞ − 1/ε₀, as a mean over directions, is 0.0519. The longitudinal polar modes that screen most lie between 2 and 44 meV. One mean stands for them only roughly. Of all this, only ε∞ counts as a value.", "Electrons, at Γ: the conductivity mass is 0.081, and α uses ⟨√m⟩² = 0.081. Summed over the polar modes, α is 0.49, and with a mean phonon of 16 meV the length √(ħ/2mω) is 54.0 Å. The polaron is bound by 7.9 meV, and its mass is 0.088. None of these numbers for the electrons counts as a value, since they rest on that soft vibration.", "Holes, at Γ: the conductivity mass is 0.31, and α uses ⟨√m⟩² = 0.55. Summed over the polar modes, α is 1.09, and with a mean phonon of 18 meV the length √(ħ/2mω) is 19.7 Å. The polaron is bound by 19.9 meV, and its mass is 0.55. With the band's anisotropy, the coupling is taken to add to the polaron's mass as α = 2.75 would in a round band. By direction and band, the masses run from about 0.079 to 2.2 or more, so one mass stands for them only roughly. None of these numbers for the holes counts as a value, since they rest on that soft vibration.", "The lowest vibration at Γ, at 18 cm⁻¹, is too near zero to tell whether the crystal would distort.", "With so narrow a calculated gap, ε∞ and a light band's mass can be far off, and the polarons' values with them."]}, "run_times": {"this_property": ["r²SCAN+rVV10 finite-difference Γ-point phonons with their ground state, 2 runs (16 atoms): 16 s (96 k-points) and 44 s (420 k-points) on one H100 GPU.", "r²SCAN DFPT permittivity and Born charges with their ground state (16 atoms, 96 k-points, further k-points of its own for the field's response): 13 min on 4 vCPUs (Intel Xeon Platinum 8124M).", "r²SCAN+rVV10 single point with band energies (16 atoms, 72 k-points, bands at 56 k-points): 23 s on 16 vCPUs (AMD EPYC).", "Together these used 59 vCPU-minutes and 60 s of an H100."]}}